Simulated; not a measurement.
{"property": "XPS core-level shifts at a defect", "host": "bulk 2H-MoS₂", "formula": "MoS2", "space_group": "P6_3/mmc", "defect": "Ti on a site of Mo", "symbol": "Ti_Mo(0)", "charge": 0, "series": ["Core-level shifts of Ti in bulk 2H-MoS₂", "Core-level shifts of the host's atoms around a guest on a site of Mo in bulk 2H-MoS₂"], "method": "Every value is calculated by DFT, and not measured, in the plane-wave PAW program VASP 6.6.1. The cell has 120 sites, on the measured lattice (Physical Review B 65, 0921051, 2002), with one mean-value k-point, a cutoff of 320 eV and the PAW files Mo_sv, S_GW and Ti_sv. The start is the lowest state of this charge in an earlier search of many sites, shapes and spins, in r²SCAN and HSE06. Its relaxation is in the meta-GGA r²SCAN, as a closed shell. That state's bonds, charges and core levels are used to choose at most three atoms, within 5.5 Å of the defect. On that structure, r²SCAN, the screened hybrid HSE06 and the GGA PBEsol give each one's binding energy as the difference of two total energies (ΔSCF), without and with a whole core hole. Its electron leaves the cell, the valence electrons relax, and the atoms and the other core electrons are held. The hole has no spin, and there is no spin–orbit coupling. Such an energy holds a constant of the PAW file, so only its shift is given, from a reference in the same supercell. Our own code aligns each cell with the perfect one by its far atoms' core levels, and takes out the potential of a charged defect's images, as Kumagai and Oba's point charges (Phys. Rev. B 89, 195205) in the crystal's calculated static permittivity. Bader charges are from critic2, with the smooth valence density summed in the whole density's basins, so they can differ from all-electron ones. The warm-ups start from neutral atoms' density, which in a charged cell draws a harmless warning from VASP's mixer (BRMIX).", "definitions": "A positive shift is to a higher binding energy. It's that between two peaks of one sample, with one Fermi level, in the limit of few defects. A defect that moves the Fermi level also moves all the peaks together, which isn't counted. A charged defect's own potential is counted, with no screening by free carriers or by a nearby defect of the other sign. The initial-state part is from the Kohn–Sham core level in the ground state, and the screening part is the rest, which is negative where the electrons screen the hole better than at the reference. The final state is the one that an SCF with a closed shell reached, and there are no satellites, widths or intensities. Few atoms lie beside a dilute defect, so a shift doesn't show that its peak could be seen. A small v is a vacancy.", "lab_check": "This method missed its lab check, whose mark was a mean miss of 25%. On 36 shifts of a host's atom with one or two known bonds changed, r²SCAN's mean miss was 0.63 eV, or 56% of the measured shifts' mean size (59% in HSE06 and 52% in PBEsol). Of the 34 that were measured at 0.3 eV or more, it gave 33 the right sign and 1 almost no shift, but it gave the smaller shift of Si–H in silicon the wrong sign. All are lines of O, C, Si, Ge or As, so no metal's line was checked, and none was measured at a lone defect in a bulk crystal. They are of the same bond at a surface, at an interface or in a film, where its strain, screening and charge differ. Our shift was too large in 13 of the 14 where our defect was charged (mostly O–H), and too small in 15 of the 22 where it was neutral. On 6 shifts between two forms of a guest, mostly in heavily doped or implanted samples, r²SCAN's mean miss was 2.55 eV (89%), with every sign right. Most of that miss is from two shifts in SiO₂ between forms of opposite charge, which it made about 2.5 times too large.", "known_error": "In our tests in r²SCAN, a cell about twice as large moved 35 shifts at 16 charged defects by a mean 0.02 eV (1.5% of their mean size) and at most 0.08, and 12 shifts at 6 neutral ones by a mean 0.04 eV (6%) and at most 0.15, at a deep defect in silicon. A cutoff of 600 eV with harder PAW files for the light elements moved 20 shifts by a mean 0.01 eV (0.7%). Like atoms' core levels in the perfect cells differ by up to 0.04 eV, and mostly by under 0.01, so a shift of under 0.1 eV means little. Searching 61 defects again, with three times the random moves, found a lower state at 7 of their 183 stable charges (4%).", "notes": ["In our tests on a few gas molecules, the frozen core of this PAW file for S made S 2p shifts about 6% larger than all-electron ΔSCF's in PySCF.", "In our test on one pair of gas molecules, the frozen core of this PAW file for Mo made the Mo 3d shift 7% larger than all-electron ΔSCF's in PySCF."], "lines": [{"line": "Ti 2p", "atom": "Ti1", "which": "the defect's own Ti", "neighbours_in_r²SCAN": "6 S at 2.40 to 2.41 Å", "Bader_charge_in_r²SCAN_e": 1.61, "against": "the line of Ti_Mo(-2) in the same crystal", "note": "With the hole the far atoms feel only part of the charge that they do of a hole in the perfect crystal (41% in r²SCAN and 46% in PBEsol). So some charge may have fallen towards that hole, or another final state may lie close by, and this shift is less sure.", "shift_eV": {"r²SCAN": 0.82, "PBEsol": 0.77}, "no_value": {"HSE06": "With the core hole, the far atoms feel about half of the usual charge or less, by a rough test of ours. So unless a filled defect level is only polarised, the valence band may have given the defect much of an electron, leaving a hole spread over the cell, whose energy this cell can't give."}, "agreement_between_methods": "The two methods agree on the sign. They span 0.05 eV, or 6% of their mean size.", "parts_in_r²SCAN_eV": {"initial_state": 0.93, "screening": -0.11}, "alignment_and_images_included_in_r²SCAN_eV": 0.47, "reference_sites_in_r²SCAN": [{"neighbours": "6 S at 2.40 to 2.41 Å", "Bader_charge_e": 1.59}]}, {"line": "S 2p", "atom": "S3", "which": "the S whose bonds the defect changes most, or one of several such, which is on or near a site of its own, 2.4 Å from the nearest part of the defect", "neighbours_in_r²SCAN": "2 Mo at 2.39 Å and 1 Ti at 2.40 Å", "Bader_charge_in_r²SCAN_e": -0.71, "against": "the line of S in the perfect crystal", "no_value": {"r²SCAN": "With the core hole, the far atoms feel about half of the usual charge or less, by a rough test of ours. So unless a filled defect level is only polarised, the valence band may have given the defect much of an electron, leaving a hole spread over the cell, whose energy this cell can't give."}}, {"line": "Mo 3d", "atom": "Mo8", "which": "of the Mo at and around the defect, the one with the largest initial-state shift, which is on or near a site of its own, 3.2 Å from the nearest part of the defect", "neighbours_in_r²SCAN": "6 S at 2.39 to 2.40 Å", "Bader_charge_in_r²SCAN_e": 1.25, "against": "the line of Mo in the perfect crystal", "shift_eV": {"r²SCAN": -0.31, "HSE06": -0.28, "PBEsol": -0.31}, "agreement_between_methods": "The three methods agree on the sign. They span 0.03 eV, or 10% of their mean size.", "parts_in_r²SCAN_eV": {"initial_state": -0.23, "screening": -0.08}, "alignment_and_images_included_in_r²SCAN_eV": -0.09, "reference_sites_in_r²SCAN": [{"neighbours": "6 S at 2.40 Å", "Bader_charge_e": 1.24}]}], "structure_in_r²SCAN": {"shape": "One Ti lies on a 6-fold site of Mo, with 6 S at 2.40 to 2.41 Å.", "largest_force_eV_per_Å": 0.02, "triplet_above_the_closed_shell_at_this_structure_and_k_point_eV": 0.33, "nearest_and_most_shifted_atoms": {"columns": "atom, x, y and z (Å from the defect's middle), Bader charge (e), and initial-state shift (eV; Mo 3d, S 2p and Ti 2p) from its own site in the perfect crystal, or for one of the defect's own atoms from its reference", "rows": ["Ti1 0.000 0.000 0.000 +1.61 +0.93", "S2 1.599 -0.927 1.534 -0.71 -0.57", "S3 1.601 -0.926 -1.535 -0.71 -0.57", "S4 -1.605 -0.925 -1.536 -0.71 -0.56", "S5 -1.608 -0.927 1.532 -0.71 -0.56", "S6 -0.003 1.856 1.534 -0.71 -0.56", "S7 -0.001 1.859 -1.532 -0.71 -0.57", "Mo8 3.192 -0.015 0.001 +1.25 -0.23", "Mo9 1.608 -2.762 -0.001 +1.25 -0.22", "Mo10 -1.613 -2.761 -0.003 +1.25 -0.22", "Mo11 -3.198 -0.017 -0.002 +1.25 -0.22", "Mo12 1.584 2.782 0.003 +1.25 -0.22", "Mo13 -1.589 2.780 0.001 +1.25 -0.21", "S14 -0.004 -3.644 1.545 -0.63 -0.15", "S15 3.157 1.827 -1.544 -0.63 -0.16", "S16 -0.002 -3.646 -1.549 -0.63 -0.15"]}, "references": {"Ti_Mo(-2)": "One Ti lies on a 6-fold site of Mo, with 6 S at 2.40 to 2.41 Å."}, "primitive_cell_Å": ["3.1690 0.0000 0.0000", "-1.5845 2.7444 0.0000", "0.0000 0.0000 12.3240"], "supercell_matrix": [[4, 0, 0], [0, -1, -1], [3, 5, 0]], "nearest_image_Å": 12.7}, "run_times": ["r²SCAN relaxation in VASP, with core levels and a triplet's single point, 2 runs (120 atoms): 471 to 494 s each on 16 vCPUs (AMD EPYC, Intel Xeon).", "r²SCAN relaxation of the perfect cell in VASP, with core levels (120 atoms): 196 s on 16 vCPUs (AMD EPYC).", "r²SCAN single point in VASP, and its Bader charges in critic2, 3 runs (120 atoms): 137 to 219 s each on 16 vCPUs (AMD EPYC).", "r²SCAN single points without a core hole and with each, in VASP, from a semilocal warm-up, 4 runs (120 atoms): 333 to 775 s each on 16 vCPUs (AMD EPYC, Intel Xeon).", "HSE06 single point without a core hole, in VASP, from a semilocal warm-up, 3 runs (120 atoms): 871 to 1,398 s each on 16 vCPUs (AMD EPYC).", "HSE06 single point with a core hole, in VASP, from a semilocal warm-up, 5 runs (120 atoms): 761 to 7,319 s each on 16 vCPUs (AMD EPYC, Intel Xeon).", "PBEsol single points without a core hole and with each, in VASP, from a semilocal warm-up, 4 runs (120 atoms): 154 to 712 s each on 16 vCPUs (AMD EPYC).", "PBEsol single point without a core hole, in VASP, from a semilocal warm-up (120 atoms): 152 s on 16 vCPUs (AMD EPYC)."]}